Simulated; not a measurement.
{"formula": "Ba2Ag2Zn3", "space_group": "C2/m", "property": "optical response and colour of a metal", "method": {"name": "r²SCAN", "program": "dft", "known_error": "In our tests on 21 metals, its reflectance near 633 nm missed the measured one by 4 percentage points in the median, but by 19 to 28 in copper, TiN and AuAl₂, and in an earlier test by 38 in VN."}, "notes": ["The spectrum is that of independent particles, without local fields or spin–orbit coupling. The free electrons' damping isn't calculated, but taken as 0.1 eV. The transitions between bands are smeared by 0.1 eV, and their lifetimes, which would smooth peaks and dips, are left out.", "A reflectance is a flat surface's at normal incidence, and the colour is that of its mirror reflection in daylight. They and ε are means over polarisations. The film is free-standing and has that mean ε, and the sunlight is AM1.5G. The sphere is far smaller than the wavelength, and a value for a range is a mean over photon energy.", "r²SCAN puts the filled d bands of Ag too high, so any transitions from them begin too low, in a true metal by some tenths of an eV.", "The lowest plasmon is taken as the first energy at which ε₁ rises through zero with an ε₂ under 2, or under 5 if that zero is sharp. The strongest peak of energy loss can lie far higher. Over 8 eV ε₁ often grazes zero, so the plasmon can be many eV wide, and another zero could have counted. Its energy hasn't been tested against measurement."], "values": {"unscreened_plasma_energy_of_free_electrons_eV": 3.48, "least_unscreened_plasma_energy_over_polarisations_eV": 2.32, "polarisation_of_plasmon_and_onset": "in the direction in which the crystal conducts best", "lowest_plasmon_eV": 8.15, "interband_onset_eV": null, "reflectance_percent": {"450 nm": 55, "550 nm": 56, "633 nm": 62, "650 nm": 62}, "permittivity_at_633_nm": {"ε1": -7.2, "ε2": 10}, "interband_ε2": {"0.5 eV": 63, "0.75 eV": 51, "1 eV": 34, "1.25 eV": 23, "1.5 eV": 18, "2 eV": 10, "3 eV": 6.8, "5 eV": 3.5}, "plasmonic_quality_−ε1/ε2_at_633_nm": 0.69, "colour_CIELAB": {"L*": 80, "a*": 3, "b*": 2, "C*": 3}, "sunlight_absorbed_by_an_opaque_piece_percent": 37, "daylight_through_a_10_nm_film_percent": 40, "width_of_hyperbolic_range_eV": 0.0, "absorption_of_a_small_sphere_in_water_um2_per_um3": {"400 to 700 nm": 29, "700 to 1350 nm": 5.8}, "mean_interband_ε2_from_800_to_2500_nm": 36}, "structure": {"cell": {"a": 11.871, "b": 4.634, "c": 7.221, "beta": 105.73}, "sites": [["Ba", "4i", 0.3151, 0, 0.2777], ["Ag", "4i", 0.4194, 0, 0.8105], ["Zn", "2a", 0, 0, 0], ["Zn", "4i", 0.0418, 0, 0.358]], "relaxed_in": "r²SCAN", "starting_structure": "a calculated one from the Alexandria database"}, "ground_state": {"method": "r²SCAN", "program": "dft", "energy_above_hull_meV_per_atom": 37, "magnetic_order": "none"}, "notes_on_the_results": {"notes": ["The free electrons' plasma energy is 3.48 eV (4.0 along b, 3.9 nearly perpendicular to the ab plane and 2.3 at 7° from a). The plasmon is given for light polarised in the direction in which the crystal conducts best. With the transitions between bands, the lowest plasmon lies at 8.15 eV, where that polarisation's ε₁ rises through zero and ε₂, with the free electrons' part, is 1.2.", "For light polarised in the direction in which the crystal conducts best, the ε₂ of the transitions between bands is already over 1 at 0.3 eV, the lowest energy that is looked at, so no onset is given. A clear window, in which it stays under 1 just above the plasmon, is looked for only where the plasmon lies under 5 eV.", "At 633 nm, by axis, ε is −11 + 9.4i along b, −11 + 11i along c and 1.3 + 11i perpendicular to the bc plane. Depending on the polarisation, the reflectance runs from 42 to 72%, a contrast of 29 points by the unrounded values.", "Between 0.5 and 5 eV, a small sphere of it in water absorbs with its most prominent peak at 4.13 eV, where its cross-section for each volume is 102 μm² per μm³ and ε is −2.2 + 3.0i for the polarisation that absorbs most. The sphere's plasmon needs ε₁ near −3.5 and a small ε₂.", "From 5.05 eV to 6.02 eV, ε₁ is negative for one polarisation and positive for another, and that is the widest of several such stretches. But to count as hyperbolic it has to be larger in size than ε₂ in both, and no such range is 0.05 eV wide. Within that stretch it comes nearest at 5.68 eV, where ε is −1.3 + 3.4i along b and 0.52 + 3.6i along a."]}, "run_times": {"this_property": ["r²SCAN single point with independent-particle optics (7 atoms, 300 k-points, 111 bands, k·p interpolation between the k-points): 2.0 min on 4 vCPUs (AMD EPYC)."]}}